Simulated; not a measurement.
{"material": "amorphous SiO₂/largely crystalline HfO₂ with an oxide layer of 50% B and 50% Zr", "family": "dipole layers between amorphous silica and largely crystalline hafnia", "design": {"dopant": "B", "codopant": "Zr", "share": 50}, "added_cations_1e14_per_cm2": {"B": 3.63, "Zr": 3.63}, "method": "Learned potentials made this structure. NEP89 quenched the two films, and PET-MAD relaxed them, and then, with every mass set to 25 u, melted the middle of the stack at 5000 K, held it at 3200 K for 4.5 ps, cooled it to 1400 K in 9 ps and then to 100 K, and relaxed it. r²SCAN at 500 eV (PAW, Γ point, dipole correction) then relaxed it for up to 12 steps, towards 0.12 eV/Å. Atoms tagged 0 stayed where the potentials put them, and those tagged 2 moved as one body. The undoped stacks' and crystalline oxides' values were calculated beforehand in the DFT code, with the same PAW files. A threshold shift is the vacuum step of a blank, which is the same stack with a layer of HfO₂, less this stack's.", "check_against_measurements": "This method missed its check: for six elements, differences between mean shifts were 0.32 V off, where 0.25 was allowed and predicting no change gives 0.44. That supports a large change's direction, and not its size. The other quantities are unchecked. No measured shift was compared for B. No measured shift was compared for Zr.", "limits": "There is no silicon channel, gate metal or fixed charge, and the layer was put at the interface by hand. The potentials have no explicit long-range electrostatics. PET-MAD's energies favour large dipoles more than r²SCAN's do, so it probably exaggerates differences between layers. The slab's free faces can set its gap. The melt's height is fixed by an assumed volume for each oxide, which the added thickness mostly repeats.", "note": "This is one small glass. Its step scatters from glass to glass by 0.6 to 1.2 V, depending on the layer, so only the mean of many is a prediction. A state's shares are as the DFT code divides it among the atoms, and another division would give other shares.", "zero_of_the_shifts": "The blank only adds HfO₂ to HfO₂, which should shift nothing, yet its vacuum step lies 0.26 ± 0.05 V from that of the stack with no layer, for an unknown cause. So the zero of these shifts is unsure by about that much, and those from the blank were mostly more negative than the measured ones. This layer's mean shift is negative from the blank and positive from the stack with no layer, so the calculation doesn't show which way it moves a threshold.", "threshold_shift_of_all_cells_V": {"mean": -0.126, "standard_error": 0.064, "cells": 127, "mean_from_the_stack_with_no_layer": 0.138}, "r2SCAN": {"vacuum_step_hafnia_less_silica_eV": -1.895, "slab_gap_eV": 4.442, "highest_filled_state_shares": {"Si": 0.0, "O": 0.95, "Hf": 0.05, "B": 0.0, "Zr": 0.0}, "lowest_empty_state_shares": {"Si": 0.0, "O": 0.39, "Hf": 0.6, "B": 0.0, "Zr": 0.01}, "threshold_shift_V": -0.022, "largest_force_left_eV_per_angstrom": 0.098, "dopants": {"B": {"effective_coordination_number": 2.99, "oxygen_bond_angstrom": 1.369, "share_of_its_oxygens_on_Si": 0.25, "share_of_its_oxygens_on_Hf": 0.5}, "Zr": {"effective_coordination_number": 4.92, "oxygen_bond_angstrom": 2.067, "share_of_its_oxygens_on_Si": 0.18, "share_of_its_oxygens_on_Hf": 0.59}}, "Si_O_Si_bridges": 44, "oxygens_on_one_Si": 8, "O_O_bonds": 0}, "structure_from_the_learned_potentials": {"cell_angstrom": [10.5, 10.5, 29.0], "elements": "Si Si O O Si O Si O O O O O Si O O O Si O O O O Si O O Si O O O O O Si O O O O O O Si O O Si O O O Si O O O O O O Si O Si O O O Si O Si Si O Si Si Si Si Si O Si O Si O O O O Hf O Hf O O Hf O O Hf Hf Hf O Hf Hf O Hf O O O O O O O O Hf Hf O O O Hf Hf O Hf O O O O O Hf O O Hf Hf O O O Hf O O O O O Hf O O O Hf Hf O O O O Hf Hf Hf O O O O O O B O O O Zr Zr O B B O O O O B Zr O Zr O O O", "tags": "1110110010101001010011110011100110001110111001110010000001111010000001102221222211111211211112222121222122122211211222111121112111222122112121211111111111111111111111", "positions_angstrom": [[1.756, 8.081, 11.479], [0.897, 5.111, 11.483], [9.393, 7.585, 10.106], [8.092, 8.083, 7.814], [0.27, 2.947, 9.17], [9.183, 7.758, 12.738], [3.524, 4.917, 7.839], [3.116, 3.634, 6.895], [2.619, 8.658, 10.255], [4.098, 6.416, 5.348], [2.284, 4.707, 12.266], [0.769, 2.7, 5.918], [10.036, 9.136, 13.03], [2.774, 8.664, 6.317], [2.64, 6.227, 7.48], [7.611, 1.462, 9.771], [5.498, 5.743, 5.98], [0.65, 4.272, 10.077], [1.29, 6.825, 5.392], [4.812, 10.078, 5.912], [5.106, 9.499, 10.422], [4.746, 3.475, 10.077], [1.168, 6.65, 11.046], [3.207, 0.589, 11.01], [6.309, 0.128, 6.106], [5.06, 5.32, 7.486], [7.601, 6.109, 11.386], [5.466, 8.483, 12.946], [3.567, 4.369, 9.371], [6.863, 2.955, 7.549], [2.055, 2.389, 6.875], [5.136, 2.154, 9.201], [2.015, 2.391, 12.532], [10.346, 6.828, 7.733], [1.585, 2.335, 8.433], [8.13, 5.674, 8.827], [8.987, 10.353, 13.027], [8.656, 2.264, 10.698], [4.009, 1.317, 13.671], [6.619, 6.899, 5.924], [7.746, 0.892, 13.093], [10.147, 1.868, 10.214], [1.672, 6.329, 14.402], [3.594, 10.123, 8.347], [2.75, 7.057, 6.087], [8.531, 3.832, 10.441], [6.016, 4.468, 10.165], [7.376, 8.73, 11.106], [6.418, 1.572, 5.346], [9.166, 7.465, 5.492], [8.329, 2.126, 12.243], [3.431, 10.082, 6.74], [10.021, 4.987, 5.981], [7.791, 7.989, 6.206], [2.642, 0.963, 6.376], [6.151, 4.342, 5.372], [6.517, 0.387, 7.691], [6.041, 9.36, 11.725], [0.653, 9.213, 11.871], [3.617, 9.899, 9.964], [3.457, 1.684, 12.18], [9.66, 3.036, 7.902], [7.515, 5.026, 10.184], [9.029, 7.041, 8.653], [10.364, 6.546, 6.122], [6.956, 3.012, 5.916], [6.589, 1.735, 8.576], [8.534, 3.008, 5.519], [9.867, 3.431, 6.327], [7.372, 1.523, 14.523], [8.375, 7.52, 11.372], [7.341, 9.453, 5.653], [5.949, 7.365, 23.647], [8.341, 9.114, 21.64], [3.141, 0.364, 23.595], [8.554, 2.121, 15.968], [5.62, 2.114, 21.836], [9.758, 0.36, 22.125], [5.948, 0.365, 23.648], [3.092, 9.115, 21.638], [0.063, 4.18, 18.071], [9.563, 9.204, 17.77], [7.251, 0.306, 19.129], [3.084, 2.013, 19.484], [10.327, 5.381, 14.698], [7.092, 9.114, 23.225], [8.972, 5.313, 17.906], [7.907, 5.443, 19.498], [4.507, 7.364, 22.121], [1.769, 0.519, 19.106], [2.918, 9.29, 19.565], [4.223, 1.96, 17.837], [7.217, 2.475, 17.413], [5.62, 5.614, 21.835], [3.091, 2.115, 21.638], [0.699, 0.361, 23.651], [3.091, 5.617, 21.639], [2.019, 9.499, 16.931], [8.389, 3.865, 23.599], [5.383, 7.258, 18.225], [1.844, 5.611, 23.226], [5.948, 3.865, 23.649], [0.369, 9.113, 21.838], [4.262, 3.869, 19.857], [7.094, 5.613, 23.226], [1.844, 2.112, 23.226], [0.104, 8.963, 14.512], [7.093, 2.113, 23.226], [0.699, 3.862, 23.654], [3.14, 3.864, 23.594], [9.64, 7.294, 19.951], [1.315, 8.15, 19.464], [8.341, 2.115, 21.641], [0.61, 0.42, 17.335], [0.905, 5.921, 19.072], [3.141, 7.364, 23.597], [9.756, 7.362, 22.126], [4.508, 3.865, 22.121], [2.668, 7.897, 12.826], [9.532, 3.883, 19.978], [6.148, 5.412, 18.309], [2.873, 5.432, 19.522], [0.369, 5.612, 21.839], [7.11, 7.605, 19.248], [4.496, 3.843, 16.215], [3.58, 5.983, 17.737], [0.368, 2.112, 21.841], [5.614, 3.47, 18.075], [6.99, 3.558, 19.694], [9.599, 0.383, 20.058], [0.7, 7.362, 23.65], [1.845, 9.111, 23.225], [9.757, 3.862, 22.126], [1.84, 1.656, 16.331], [8.39, 7.364, 23.6], [8.39, 0.363, 23.598], [4.168, 0.345, 20.084], [8.407, 9.276, 19.456], [4.508, 0.366, 22.123], [8.335, 1.993, 19.446], [5.619, 9.115, 21.835], [9.645, 0.469, 15.937], [8.341, 5.616, 21.641], [4.066, 7.331, 19.951], [10.301, 5.008, 12.691], [2.738, 3.703, 14.397], [3.364, 9.548, 16.82], [1.17, 4.906, 16.446], [5.815, 7.45, 16.356], [1.86, 3.642, 19.057], [3.058, 5.332, 15.83], [5.429, 8.723, 14.918], [9.244, 6.778, 15.462], [2.665, 7.164, 13.951], [0.42, 7.155, 19.445], [9.499, 3.723, 15.429], [3.755, 7.113, 14.814], [4.082, 8.981, 17.89], [6.428, 0.307, 12.363], [2.323, 3.615, 13.078], [9.082, 8.732, 15.809], [9.863, 2.193, 17.914], [3.592, 1.983, 15.571], [7.304, 9.275, 15.171], [4.076, 10.146, 15.802], [4.364, 2.895, 11.536]]}, "structure_after_r2SCAN": {"cell_angstrom": [10.5, 10.5, 29.0], "elements": "Si Si O O Si O Si O O O O O Si O O O Si O O O O Si O O Si O O O O O Si O O O O O O Si O O Si O O O Si O O O O O O Si O Si O O O Si O Si Si O Si Si Si Si Si O Si O Si O O O O Hf O Hf O O Hf O O Hf Hf Hf O Hf Hf O Hf O O O O O O O O Hf Hf O O O Hf Hf O Hf O O O O O Hf O O Hf Hf O O O Hf O O O O O Hf O O O Hf Hf O O O O Hf Hf Hf O O O O O O B O O O Zr Zr O B B O O O O B Zr O Zr O O O", "tags": "1110110010101001010011110011100110001110111001110010000001111010000001102221222211111211211112222121222122122211211222111121112111222122112121211111111111111111111111", "positions_angstrom": [[1.756, 8.008, 11.457], [0.895, 5.026, 11.459], [9.428, 7.556, 10.105], [8.092, 8.083, 7.814], [0.262, 2.924, 9.152], [9.17, 7.724, 12.725], [3.524, 4.917, 7.839], [3.116, 3.634, 6.895], [2.618, 8.551, 10.217], [4.098, 6.416, 5.348], [2.285, 4.589, 12.219], [0.769, 2.7, 5.918], [10.06, 9.08, 13.002], [2.774, 8.664, 6.317], [2.64, 6.227, 7.48], [7.61, 1.443, 9.761], [5.498, 5.743, 5.98], [0.638, 4.256, 10.034], [1.29, 6.825, 5.392], [4.812, 10.078, 5.912], [5.099, 9.396, 10.373], [4.732, 3.45, 10.066], [1.136, 6.578, 11.085], [3.191, 0.492, 10.946], [6.309, 0.128, 6.106], [5.06, 5.32, 7.486], [7.601, 6.079, 11.378], [5.487, 8.324, 12.842], [3.562, 4.363, 9.373], [6.863, 2.955, 7.549], [2.055, 2.389, 6.875], [5.13, 2.14, 9.184], [1.983, 2.267, 12.413], [10.346, 6.828, 7.733], [1.585, 2.335, 8.433], [8.13, 5.674, 8.827], [9.012, 10.298, 13.001], [8.655, 2.247, 10.68], [3.96, 1.149, 13.581], [6.619, 6.899, 5.924], [7.737, 0.802, 13.029], [10.146, 1.85, 10.203], [1.65, 6.203, 14.33], [3.594, 10.123, 8.347], [2.75, 7.057, 6.087], [8.517, 3.813, 10.44], [6.006, 4.438, 10.178], [7.401, 8.687, 11.034], [6.418, 1.572, 5.346], [9.166, 7.465, 5.492], [8.316, 2.059, 12.217], [3.431, 10.082, 6.74], [10.021, 4.987, 5.981], [7.791, 7.989, 6.206], [2.642, 0.963, 6.376], [6.151, 4.342, 5.372], [6.517, 0.387, 7.691], [6.047, 9.26, 11.658], [0.675, 9.162, 11.846], [3.61, 9.799, 9.928], [3.439, 1.581, 12.102], [9.66, 3.036, 7.902], [7.503, 5.004, 10.169], [9.029, 7.041, 8.653], [10.364, 6.546, 6.122], [6.956, 3.012, 5.916], [6.589, 1.735, 8.576], [8.534, 3.008, 5.519], [9.867, 3.431, 6.327], [7.331, 1.42, 14.451], [8.387, 7.48, 11.346], [7.341, 9.453, 5.653], [5.859, 7.027, 23.464], [8.251, 8.776, 21.457], [3.051, 0.026, 23.412], [8.544, 1.88, 15.905], [5.53, 1.777, 21.653], [9.668, 0.023, 21.942], [5.858, 0.027, 23.464], [3.002, 8.778, 21.455], [0.002, 3.859, 17.828], [9.534, 8.861, 17.619], [7.186, -0.032, 18.94], [2.986, 1.69, 19.314], [10.375, 5.148, 14.659], [7.002, 8.776, 23.042], [8.924, 5.023, 17.743], [7.86, 5.118, 19.326], [4.417, 7.027, 21.938], [1.657, 0.212, 19.025], [2.849, 8.962, 19.354], [4.151, 1.647, 17.678], [7.172, 2.177, 17.311], [5.53, 5.276, 21.652], [3.001, 1.778, 21.455], [0.609, 0.023, 23.468], [3.001, 5.28, 21.455], [2.046, 9.231, 16.959], [8.299, 3.528, 23.416], [5.367, 6.934, 18.062], [1.754, 5.274, 23.042], [5.858, 3.528, 23.466], [0.279, 8.775, 21.654], [4.18, 3.548, 19.69], [7.004, 5.276, 23.043], [1.754, 1.774, 23.042], [0.122, 8.834, 14.48], [7.003, 1.776, 23.043], [0.609, 3.525, 23.47], [3.049, 3.526, 23.411], [9.578, 6.95, 19.777], [1.285, 7.759, 19.337], [8.251, 1.778, 21.458], [0.528, 0.116, 17.242], [0.821, 5.557, 18.9], [3.051, 7.027, 23.414], [9.666, 7.024, 21.943], [4.418, 3.528, 21.938], [2.668, 7.821, 12.804], [9.455, 3.556, 19.789], [6.124, 5.085, 18.117], [2.792, 5.123, 19.348], [0.279, 5.274, 21.656], [7.06, 7.27, 19.12], [4.443, 3.566, 16.102], [3.568, 5.701, 17.602], [0.278, 1.775, 21.658], [5.546, 3.162, 17.96], [6.901, 3.237, 19.571], [9.521, 0.048, 19.881], [0.61, 7.024, 23.467], [1.755, 8.773, 23.042], [9.666, 3.524, 21.943], [1.741, 1.36, 16.236], [8.3, 7.027, 23.417], [8.3, 0.025, 23.415], [4.083, 0.011, 19.896], [8.335, 8.948, 19.288], [4.418, 0.028, 21.94], [8.249, 1.674, 19.291], [5.529, 8.777, 21.652], [9.542, 0.197, 15.863], [8.251, 5.279, 21.458], [4.022, 7.001, 19.788], [10.305, 4.825, 12.66], [2.642, 3.5, 14.328], [3.38, 9.288, 16.727], [1.213, 4.746, 16.343], [5.863, 7.189, 16.216], [1.801, 3.317, 18.834], [3.076, 5.122, 15.687], [5.411, 8.502, 14.813], [9.237, 6.527, 15.323], [2.652, 7.027, 13.886], [0.359, 6.79, 19.29], [9.646, 3.474, 15.57], [3.766, 6.918, 14.714], [4.134, 8.676, 17.734], [6.424, 0.202, 12.306], [2.281, 3.472, 12.994], [9.022, 8.472, 15.666], [9.809, 1.855, 17.814], [3.508, 1.736, 15.485], [7.262, 9.098, 15.045], [4.029, 9.912, 15.689], [4.342, 2.821, 11.51]]}, "run_times": ["melt and quench of 2 cells with the learned potential PET-MAD, 64 runs (166 atoms): 2,030 to 6,661 s each on 4 vCPUs (AMD EPYC, Intel Xeon).", "r²SCAN relaxation, 127 runs (166 atoms): 93 to 760 s each on 16 vCPUs (AMD EPYC, Intel Xeon).", "HSE06 single point, 4 runs (166 atoms): 392 to 608 s each on 16 vCPUs (AMD EPYC)."]}